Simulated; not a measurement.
{"formula": "Mg3MnNi2", "space_group": "Fd-3m", "property": "phonon spectrum", "method": {"name": "harmonic phonons by finite displacements in r²SCAN", "program": "The DFT code for the forces and phonopy 4.13 for the interpolation, with our own scripts for the force constants and sums", "known_error": "In our tests on crystals that r²SCAN makes magnetic metals, the highest optical frequency at Γ, without any longitudinal shift, was typically 4% from the measured one and at worst 19% (12 crystals), but it gave a stable ferromagnet (hcp Co) a large imaginary mode in two programs."}, "notes": ["The force constants are from frozen waves at 3 distinct wavevectors, on a superlattice that is at least 16 Å across.", "The electrons are smeared by 0.15 eV, which weakens any anomaly that comes from the Fermi surface.", "The sums over the modes are given whether or not the crystal survives to each temperature, and leave out anharmonicity, thermal expansion, the electrons' part and the spins' part.", "The k-points can move a metal's low modes far: in our tests a denser mesh raised one by half in one metal, and made a large imaginary one real in another.", "An instability that the Fermi surface causes between the calculated wavevectors could be missed, as could a weak one to a uniform strain.", "The Debye temperature is that of a Debye spectrum with the same mean frequency, and can lie far from the usual one, which rests on the sound waves.", "The dispersion's lines are in the reciprocal axes of the conventional cell, and run from Γ up to the wave that doubles the primitive cell. A point with * is interpolated, which is least sure for the lowest branches, and can make a real mode imaginary.", "The remaining notes are on the crystal's structure and ground state.", "r²SCAN can give a metal moments that are too large, or that the real one lacks, and can choose the wrong order."], "caution": "The crystal's structure or ground state is in some doubt; see the notes after the results.", "structure": {"origin_choice": 2, "cell": {"a": 11.458}, "sites": [["Mg", "48f", 0.4255, 0.125, 0.125], ["Mn", "16c", 0, 0, 0], ["Ni", "32e", 0.2048, 0.2048, 0.2048]], "relaxed_in": "r²SCAN", "starting_structure": "a calculated one from the Materials Project"}, "values": {"has_imaginary_modes": false, "highest_frequency_cm-1": 311, "optical_frequencies_at_gamma_cm-1": [131, 131, 138, 138, 138, 139, 139, 139, 140, 140, 140, 161, 161, 161, 172, 172, 172, 173, 173, 176, 176, 176, 184, 184, 184, 187, 187, 187, 189, 189, 189, 197, 197, 197, 197, 197, 197, 201, 201, 202, 227, 227, 227, 231, 232, 232, 232, 237, 249, 249, 253, 253, 253, 256, 256, 256, 270, 270, 270, 281, 281, 281, 284, 292, 292, 292, 304, 304, 304], "frequencies_at_zone_boundary_cm-1": {"L": [69, 69, 100, 100, 111, 122, 126, 135, 135, 140, 140, 154, 154, 156, 159, 159, 161, 163, 163, 168, 170, 171, 179, 179, 180, 180, 185, 185, 186, 188, 189, 189, 191, 191, 194, 194, 195, 197, 201, 201, 203, 209, 209, 210, 214, 218, 221, 221, 226, 226, 233, 233, 239, 250, 251, 251, 270, 270, 277, 280, 282, 282, 283, 284, 284, 291, 292, 292, 292, 297, 297, 298], "X": [83, 83, 94, 94, 114, 114, 125, 125, 131, 131, 147, 147, 156, 156, 162, 162, 165, 165, 165, 165, 176, 176, 179, 179, 182, 182, 184, 184, 188, 188, 192, 192, 193, 193, 194, 194, 198, 198, 200, 200, 204, 204, 209, 209, 211, 211, 232, 232, 232, 232, 235, 235, 241, 241, 256, 256, 266, 266, 267, 267, 272, 272, 280, 280, 281, 281, 283, 283, 306, 306, 311, 311]}, "dispersion_cm-1": {"(ζ, 0, 0)": {"ζ = 0": [0, 0, 0, 131, 131, 138, 138, 138, 139, 139, 139, 140, 140, 140, 161, 161, 161, 172, 172, 172, 173, 173, 176, 176, 176, 184, 184, 184, 187, 187, 187, 189, 189, 189, 197, 197, 197, 197, 197, 197, 201, 201, 202, 227, 227, 227, 231, 232, 232, 232, 237, 249, 249, 253, 253, 253, 257, 257, 257, 270, 270, 270, 281, 281, 281, 284, 292, 292, 292, 304, 304, 304], "ζ = 1/2*": [47, 47, 76, 119, 119, 124, 130, 134, 134, 135, 145, 147, 147, 154, 159, 159, 162, 168, 168, 172, 174, 175, 176, 176, 176, 180, 187, 187, 188, 188, 189, 189, 189, 189, 195, 195, 195, 195, 202, 202, 202, 202, 211, 211, 212, 225, 225, 229, 233, 233, 240, 242, 245, 245, 251, 255, 262, 262, 263, 271, 279, 281, 281, 281, 283, 283, 286, 290, 299, 299, 306, 306], "ζ = 1": [83, 83, 94, 94, 114, 114, 125, 125, 131, 131, 147, 147, 156, 156, 162, 162, 165, 165, 165, 165, 176, 176, 179, 179, 182, 182, 184, 184, 188, 188, 192, 192, 193, 193, 194, 194, 198, 198, 200, 200, 204, 204, 209, 209, 211, 211, 232, 232, 232, 232, 235, 235, 241, 241, 256, 256, 266, 266, 267, 267, 272, 272, 280, 280, 281, 281, 283, 283, 306, 306, 311, 311]}, "(ζ, ζ, 0)": {"ζ = 0": [0, 0, 0, 131, 131, 138, 138, 138, 139, 139, 139, 140, 140, 140, 161, 161, 161, 172, 172, 172, 173, 173, 176, 176, 176, 184, 184, 184, 187, 187, 187, 189, 189, 189, 197, 197, 197, 197, 197, 197, 201, 201, 202, 227, 227, 227, 231, 232, 232, 232, 237, 249, 249, 253, 253, 253, 257, 257, 257, 270, 270, 270, 281, 281, 281, 284, 292, 292, 292, 304, 304, 304], "ζ = 1/2*": [65, 66, 95, 108, 110, 121, 121, 134, 135, 139, 142, 151, 154, 158, 158, 159, 160, 164, 169, 171, 172, 172, 174, 175, 181, 183, 185, 185, 187, 188, 189, 190, 191, 193, 193, 196, 197, 198, 198, 200, 202, 206, 208, 210, 215, 221, 222, 223, 228, 228, 230, 235, 248, 249, 255, 255, 259, 262, 270, 278, 280, 281, 282, 283, 284, 286, 290, 292, 296, 296, 303, 307], "ζ = 1": [83, 83, 94, 94, 114, 114, 125, 125, 131, 131, 147, 147, 156, 156, 162, 162, 165, 165, 165, 165, 176, 176, 179, 179, 182, 182, 184, 184, 188, 188, 192, 192, 193, 193, 194, 194, 198, 198, 200, 200, 204, 204, 209, 209, 211, 211, 232, 232, 232, 232, 235, 235, 241, 241, 256, 256, 266, 266, 267, 267, 272, 272, 280, 280, 281, 281, 283, 283, 306, 306, 311, 311]}, "(ζ, ζ, ζ)": {"ζ = 0": [0, 0, 0, 131, 131, 138, 138, 138, 139, 139, 139, 140, 140, 140, 161, 161, 161, 172, 172, 172, 173, 173, 176, 176, 176, 184, 184, 184, 187, 187, 187, 189, 189, 189, 197, 197, 197, 197, 197, 197, 201, 201, 202, 227, 227, 227, 231, 232, 232, 232, 237, 249, 249, 253, 253, 253, 257, 257, 257, 270, 270, 270, 281, 281, 281, 284, 292, 292, 292, 304, 304, 304], "ζ = 1/4*": [42, 42, 68, 118, 118, 131, 133, 135, 135, 138, 138, 149, 150, 150, 161, 161, 165, 167, 167, 168, 172, 173, 173, 174, 180, 180, 185, 185, 186, 186, 189, 190, 192, 192, 193, 196, 196, 198, 198, 201, 202, 208, 208, 218, 218, 219, 221, 227, 233, 233, 237, 240, 240, 248, 252, 252, 263, 263, 266, 278, 278, 279, 282, 282, 282, 285, 290, 290, 296, 300, 302, 302], "ζ = 1/2": [69, 69, 100, 100, 111, 122, 126, 135, 135, 140, 140, 154, 154, 156, 159, 159, 161, 163, 163, 168, 170, 171, 179, 179, 180, 180, 185, 185, 186, 188, 189, 189, 191, 191, 194, 194, 195, 197, 201, 201, 203, 209, 209, 210, 214, 218, 221, 221, 226, 226, 233, 233, 239, 250, 251, 251, 270, 270, 277, 280, 282, 282, 283, 284, 284, 291, 292, 292, 292, 297, 297, 298]}}, "density_of_states": {"bin_width_cm-1": 20, "percent_of_modes": [0, 0, 1, 2, 2, 3, 6, 8, 12, 20, 10, 8, 6, 7, 10, 4]}, "mean_frequency_cm-1": 203, "mean_frequency_by_element_cm-1": {"Mg": 224, "Mn": 204, "Ni": 170}, "debye_temperature_of_the_mean_frequency_K": 389, "widest_gap_cm-1": 0, "zero_point_energy_meV_per_atom": 37.7, "vibrational_free_energy_meV_per_atom": {"50 K": 38, "100 K": 36, "200 K": 22, "298 K": -2, "600 K": -118, "1000 K": -330}, "vibrational_entropy_J_per_K_mol_atoms": {"50 K": 1.3, "100 K": 7.0, "200 K": 19.0, "298 K": 27.8, "600 K": 44.4, "1000 K": 57.0}, "isochoric_heat_capacity_J_per_K_mol_atoms": {"50 K": 3.8, "100 K": 13.1, "200 K": 20.8, "298 K": 22.9, "600 K": 24.4, "1000 K": 24.8}, "isochoric_specific_heat_at_298_K_J_per_g_K": 0.561, "mean_on_site_force_constant_N_per_m": {"Mg": 76, "Mn": 150, "Ni": 107}, "rms_displacement_along_one_axis_at_298_K_Å": {"Mg": 0.093, "Mn": 0.077, "Ni": 0.08}, "rms_displacement_along_one_axis_at_0_K_Å": {"Mg": 0.058, "Mn": 0.042, "Ni": 0.043}}, "ground_state": {"method": "r²SCAN", "program": "dft", "energy_above_hull_meV_per_atom": 0, "magnetic_order": "ferromagnetic", "kind_of_order_is_decided_in_this_method": false}, "notes_on_the_results": {"notes": ["The zone's boundary is listed only where a wave doubles the cell. The softest mode there has 58% of its kinetic energy on Ni, 27% on Mn and 15% on Mg, and moves the atoms mostly across the wavevector.", "The spectrum has no gap wider than 6 cm⁻¹.", "The forces are those of its calculated ferromagnetic order at 0 K.", "The remaining notes are on the crystal's structure and ground state.", "The magnetic order is undecided, since the lowest states are too close to rank with confidence."]}, "run_times": {"this_property": ["r²SCAN single point, 22 runs (spin-polarised): from 22 s (24 atoms, 6×6×6 k-mesh) to 7.9 min (48 atoms, 108 k-points) on 16 vCPUs (AMD EPYC), summing to 2.0 h.", "phonopy, phonon spectrum and thermal properties from given force constants (24 atoms): 3 s on 4 vCPUs (AMD EPYC).", "phonopy, phonon density of states from given force constants (24 atoms): 3 s on 4 vCPUs (AMD EPYC).", "phonopy, phonon dispersion from given force constants (24 atoms): 3 s on 4 vCPUs (AMD EPYC).", "Together these used 32 vCPU-hours."]}}